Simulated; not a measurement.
{"formula": "ZrZn8", "space_group": "I4/mmm", "property": "Bader charges", "method": {"name": "r²SCAN, with Bader's analysis of the density", "program": "our DFT code", "known_error": "In our tests on over 100 crystals, our DFT code's and VASP's mean charges of an element differed by 0.01 e in the median, and by about 0.3 e at most, in perchlorates, where our DFT code's match a calculation with all the electrons."}, "notes": ["A Bader charge is not an oxidation state: in a salt it's usually smaller, and in an alloy it also counts how the atoms share the space.", "Our own script averages the atoms' charges, and gives any maximum of the density on a bond between two like atoms of a non-metal or metalloid to those atoms.", "Electrons between the atoms, as in an electride, count as an atom's unless the density has a maximum there."], "values": {"mean_charges_e": {"Zr": 1.29, "Zn": -0.16}, "mean_basin_volumes_Å3": {"Zr": 15.3, "Zn": 15.1}}, "structure": {"cell": {"a": 8.294, "c": 3.957}, "sites": [["Zr", "2a", 0, 0, 0], ["Zn", "8h", 0.3217, 0.3217, 0], ["Zn", "8i", 0.3416, 0, 0]], "relaxed_in": "r²SCAN", "starting_structure": "a calculated one from the Alexandria database"}, "ground_state": {"method": "r²SCAN", "program": "our DFT code", "energy_above_hull_meV_per_atom": 86, "magnetic_order": "none"}, "run_times": {"this_property": ["Our DFT code, r²SCAN single point with Bader charges (9 atoms, 648 k-points): 34 s on 4 vCPUs (Intel Xeon)."]}}